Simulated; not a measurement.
{"material": "amorphous SiO₂/largely crystalline HfO₂ with an oxide layer of 50% Mg and 50% Sc, at 10.9×10¹⁴ cations/cm²", "family": "thinner and thicker dipole layers between amorphous silica and largely crystalline hafnia", "design": {"dopant": "Sc", "codopant": "Mg", "share": 50, "cations": 12}, "added_cations_1e14_per_cm2": {"Mg": 5.44, "Sc": 5.44}, "method": "Learned potentials made this structure. NEP89 quenched the two films, and PET-MAD relaxed them, and then, with every mass set to 25 u, melted the middle of the stack at 5000 K, held it at 3200 K for 4.5 ps, cooled it to 1400 K in 9 ps and then to 100 K, and relaxed it. r²SCAN at 500 eV (PAW, Γ point, dipole correction) then relaxed it for up to 12 steps, towards 0.12 eV/Å. Atoms tagged 0 stayed where the potentials put them, and those tagged 2 moved as one body. The undoped stacks' and crystalline oxides' values were calculated beforehand in the DFT code, with the same PAW files. A threshold shift is the vacuum step of a blank, which is the same stack with a layer of HfO₂, less this stack's. The blank's layer has as many cations as this one. What HSE06 adds to the blank is taken from a blank with eight. No cell was tested for whether bonds still join the silica to the hafnia.", "check_against_measurements": "At this dose the method failed its check. With La, Al and Y, mean shifts from the blank were 0.37 V off, where predicting no shift gives 0.29, though the three came out in the measured order. From the stack with no layer, which wasn't the check's zero, they were 0.20 V off. The measured values were interpolated or scaled from other doses, and the other elements and quantities are unchecked at this one. Measured with Mg alone, in other stacks: −0.2 V (Ritzenthaler et al., ICICDT 2015) and −0.5 V (Sato et al., VLSI Symposium 2008), both at unknown doses. Measured with Sc alone, in other stacks: −0.05 V for a whole film of its oxide, with fixed charge taken out (Adachi et al., ECS Transactions 11(4), 157, 2007).", "limits": "There is no silicon channel, gate metal or fixed charge, and the layer was put at the interface by hand. The potentials have no explicit long-range electrostatics. PET-MAD's energies favour large dipoles more than r²SCAN's do, so it probably exaggerates differences between layers. The slab's free faces can set its gap. The melt's height is fixed by an assumed volume for each oxide, which the added thickness mostly repeats.", "note": "This is one small glass. Its step scatters from glass to glass by 0.6 to 1.2 V, depending on the layer, so only the mean of many is a prediction. A state's shares are as the DFT code divides it among the atoms, and another division would give other shares.", "zero_of_the_shifts": "The blank only adds HfO₂ to HfO₂, which should shift nothing, yet its vacuum step lies 0.41 ± 0.05 V from that of the stack with no layer, for an unknown cause. So the zero of these shifts is unsure by about that much, and those from the blank were mostly more negative than the measured ones.", "threshold_shift_of_all_cells_V": {"mean": -0.558, "standard_error": 0.078, "cells": 127, "mean_from_the_stack_with_no_layer": -0.146}, "r2SCAN": {"vacuum_step_hafnia_less_silica_eV": -1.301, "slab_gap_eV": 4.347, "highest_filled_state_shares": {"Si": 0.0, "O": 0.95, "Hf": 0.04, "Sc": 0.0, "Mg": 0.0}, "lowest_empty_state_shares": {"Si": 0.03, "O": 0.3, "Hf": 0.08, "Sc": 0.58, "Mg": 0.01}, "threshold_shift_V": -0.927, "largest_force_left_eV_per_angstrom": 0.078, "dopants": {"Mg": {"effective_coordination_number": 4.58, "oxygen_bond_angstrom": 2.048, "share_of_its_oxygens_on_Si": 0.4, "share_of_its_oxygens_on_Hf": 0.68}, "Sc": {"effective_coordination_number": 5.3, "oxygen_bond_angstrom": 2.107, "share_of_its_oxygens_on_Si": 0.58, "share_of_its_oxygens_on_Hf": 0.65}}, "Si_O_Si_bridges": 35, "oxygens_on_one_Si": 25, "O_O_bonds": 0}, "structure_from_the_learned_potentials": {"cell_angstrom": [10.5, 10.5, 29.0], "elements": "Si O O O O O O Si O Si O O Si O Si Si O O O O O O O Si O Si Si Si O Si O O Si O Si O O O Si Si O O O O O O Si Si O O O O O O Si Si O O O O O Si Si O O O O Si O Si O Si O Hf Hf O Hf Hf Hf O O Hf Hf O O Hf Hf O Hf O O O O O O O Hf O Hf Hf O O O Hf O O O O O O Hf O O Hf O O O Hf O O O Hf O O O Hf O Hf O O O O O O O Hf Hf O Hf Hf O O O O Sc Mg Mg Mg O O Mg O O O O Sc Mg O O O Sc O O O Sc O Sc Sc O Mg O", "tags": "000101010101000101100110101010011100000101101001111000110010110010111110122221212221221211212122211112212211221111111222222112211121212112212111111111111111111111111111111", "positions_angstrom": [[4.192, 7.309, 6.137], [10.113, 2.678, 6.813], [5.676, 0.878, 5.015], [3.571, 3.072, 10.398], [7.445, 2.252, 6.521], [4.697, 0.413, 11.318], [2.158, 2.069, 6.292], [2.955, 5.897, 14.52], [2.629, 6.923, 5.91], [1.092, 0.624, 15.193], [1.363, 6.406, 8.238], [2.224, 6.052, 10.702], [7.486, 5.762, 8.472], [6.693, 7.176, 8.358], [5.198, 10.013, 5.834], [8.476, 0.308, 9.638], [8.448, 8.192, 6.271], [7.554, 5.174, 9.96], [8.5, 7.549, 13.757], [10.499, 6.681, 5.87], [5.989, 3.708, 5.147], [2.537, 10.427, 15.143], [10.246, 5.538, 10.432], [3.377, 1.341, 7.087], [0.434, 9.272, 12.467], [1.363, 6.176, 6.61], [9.923, 4.938, 11.887], [5.959, 2.256, 5.898], [4.452, 5.994, 15.079], [1.162, 3.162, 6.973], [6.44, 9.789, 6.856], [6.65, 6.772, 11.991], [0.995, 6.471, 9.811], [8.78, 8.153, 11.258], [8.837, 1.728, 7.118], [5.156, 6.067, 5.778], [8.263, 9.516, 8.674], [6.666, 4.734, 7.518], [5.213, 7.354, 8.975], [6.944, 5.235, 11.458], [4.788, 8.552, 5.231], [6.377, 1.561, 13.187], [4.85, 6.026, 9.797], [4.737, 2.256, 6.998], [7.376, 0.763, 10.765], [1.644, 3.34, 8.529], [6.424, 5.077, 5.924], [7.387, 0.526, 12.417], [5.742, 4.204, 11.724], [1.947, 4.21, 18.081], [9.841, 10.408, 10.464], [8.926, 6.031, 7.788], [8.643, 1.626, 8.726], [3.774, 10.405, 6.504], [5.964, 9.649, 16.599], [7.678, 7.959, 12.425], [4.245, 7.67, 7.735], [7.83, 5.786, 5.423], [5.205, 8.621, 10.045], [1.404, 4.589, 6.287], [0.557, 8.029, 10.041], [10.215, 8.901, 11.074], [8.938, 6.659, 6.278], [8.978, 0.225, 6.506], [1.386, 1.658, 10.721], [2.813, 1.052, 8.585], [8.327, 4.893, 12.338], [2.35, 2.273, 9.608], [2.793, 4.874, 13.215], [4.861, 9.368, 11.434], [6.827, 9.407, 12.486], [8.029, 9.513, 7.063], [4.707, 8.779, 16.054], [9.583, 1.446, 23.558], [4.335, 9.279, 22.457], [0.836, 7.84, 23.982], [6.084, 1.444, 23.558], [4.712, 2.796, 18.525], [9.583, 6.695, 23.557], [4.283, 9.409, 20.329], [2.585, 8.163, 22.164], [7.832, 9.282, 22.46], [2.584, 6.692, 23.554], [4.347, 4.143, 20.005], [0.83, 5.4, 23.924], [0.834, 4.029, 22.455], [9.45, 5.336, 19.822], [7.829, 5.402, 23.93], [0.802, 2.587, 18.266], [4.426, 6.725, 20.209], [7.835, 2.594, 23.984], [5.458, 0.646, 16.11], [6.084, 2.915, 22.169], [0.777, 4.473, 20.374], [7.835, 7.843, 23.985], [4.333, 7.84, 23.983], [7.832, 4.032, 22.458], [7.038, 4.289, 14.904], [5.834, 5.289, 16.376], [5.992, 0.162, 19.895], [7.837, 9.838, 20.299], [2.584, 2.912, 22.163], [4.332, 2.591, 23.983], [2.675, 0.336, 19.823], [7.829, 0.153, 23.933], [9.572, 0.193, 21.973], [5.633, 9.525, 18.228], [10.254, 6.653, 18.476], [0.836, 2.591, 23.982], [2.579, 0.188, 21.972], [4.11, 7.959, 18.698], [7.626, 6.303, 16.35], [2.39, 6.911, 18.508], [8.663, 5.663, 14.776], [0.64, 1.422, 16.559], [7.816, 6.677, 19.429], [9.742, 4.044, 18.16], [0.834, 9.279, 22.456], [9.582, 8.167, 22.169], [6.079, 0.192, 21.973], [0.83, 0.15, 23.926], [4.334, 4.03, 22.456], [2.58, 5.438, 21.971], [6.426, 1.735, 18.761], [5.021, 3.276, 16.364], [6.084, 6.692, 23.558], [6.078, 5.441, 21.971], [6.133, 5.635, 19.732], [7.549, 9.364, 16.475], [10.138, 6.869, 15.742], [4.334, 0.149, 23.928], [1.044, 1.79, 14.008], [6.085, 8.165, 22.169], [9.3, 1.446, 18.5], [9.571, 5.442, 21.972], [0.989, 3.929, 14.029], [9.715, 0.019, 19.834], [9.583, 2.916, 22.169], [2.584, 1.443, 23.556], [6.408, 2.31, 15.201], [4.333, 5.398, 23.927], [4.206, 8.578, 12.609], [7.824, 4.182, 20.311], [0.892, 9.388, 20.316], [0.181, 1.189, 12.144], [8.518, 7.628, 17.672], [7.956, 2.931, 18.266], [3.507, 0.169, 16.787], [2.243, 7.381, 14.392], [4.359, 1.44, 20.107], [0.954, 8.282, 18.612], [1.963, 5.028, 15.507], [8.869, 0.751, 12.928], [10.447, 9.946, 15.159], [0.029, 5.739, 13.203], [9.123, 0.25, 16.703], [5.155, 2.25, 11.409], [0.009, 3.448, 12.234], [0.943, 1.435, 19.882], [2.66, 9.529, 18.234], [3.774, 5.016, 11.092], [5.365, 6.587, 17.895], [10.02, 4.23, 15.347], [2.963, 1.68, 18.055], [2.614, 5.34, 19.79], [7.959, 1.879, 16.242], [0.539, 5.43, 17.012], [0.244, 8.041, 14.231], [9.75, 9.343, 18.143], [3.615, 8.821, 14.406], [6.339, 4.272, 18.177]]}, "structure_after_r2SCAN": {"cell_angstrom": [10.5, 10.5, 29.0], "elements": "Si O O O O O O Si O Si O O Si O Si Si O O O O O O O Si O Si Si Si O Si O O Si O Si O O O Si Si O O O O O O Si Si O O O O O O Si Si O O O O O Si Si O O O O Si O Si O Si O Hf Hf O Hf Hf Hf O O Hf Hf O O Hf Hf O Hf O O O O O O O Hf O Hf Hf O O O Hf O O O O O O Hf O O Hf O O O Hf O O O Hf O O O Hf O Hf O O O O O O O Hf Hf O Hf Hf O O O O Sc Mg Mg Mg O O Mg O O O O Sc Mg O O O Sc O O O Sc O Sc Sc O Mg O", "tags": "000101010101000101100110101010011100000101101001111000110010110010111110122221212221221211212122211112212211221111111222222112211121212112212111111111111111111111111111111", "positions_angstrom": [[4.192, 7.309, 6.137], [10.113, 2.678, 6.813], [5.676, 0.878, 5.015], [3.61, 3.092, 10.34], [7.445, 2.252, 6.521], [4.59, 0.503, 11.138], [2.158, 2.069, 6.292], [3.111, 5.788, 14.362], [2.629, 6.923, 5.91], [1.288, 0.544, 15.053], [1.363, 6.406, 8.238], [2.237, 6.081, 10.703], [7.486, 5.762, 8.472], [6.693, 7.176, 8.358], [5.198, 10.013, 5.834], [8.485, 0.299, 9.624], [8.448, 8.192, 6.271], [7.563, 5.18, 9.958], [8.698, 7.455, 13.677], [10.499, 6.681, 5.87], [5.989, 3.708, 5.147], [2.728, 10.343, 14.954], [10.262, 5.539, 10.364], [3.377, 1.341, 7.087], [0.466, 9.25, 12.392], [1.363, 6.176, 6.61], [9.99, 4.893, 11.805], [5.959, 2.256, 5.898], [4.619, 5.839, 14.884], [1.162, 3.162, 6.973], [6.44, 9.789, 6.856], [6.717, 6.777, 12.029], [1.014, 6.485, 9.798], [8.786, 8.174, 11.19], [8.837, 1.728, 7.118], [5.156, 6.067, 5.778], [8.263, 9.516, 8.674], [6.666, 4.734, 7.518], [5.213, 7.354, 8.975], [6.985, 5.25, 11.467], [4.788, 8.552, 5.231], [6.359, 1.498, 13.073], [4.883, 6.074, 9.847], [4.737, 2.256, 6.998], [7.377, 0.655, 10.761], [1.644, 3.34, 8.529], [6.424, 5.077, 5.924], [7.45, 0.468, 12.41], [5.784, 4.216, 11.719], [2.204, 4.008, 17.826], [9.872, 10.418, 10.419], [8.926, 6.031, 7.788], [8.643, 1.626, 8.726], [3.774, 10.405, 6.504], [6.188, 9.464, 16.326], [7.777, 7.952, 12.443], [4.245, 7.67, 7.735], [7.83, 5.786, 5.423], [5.202, 8.728, 9.882], [1.404, 4.589, 6.287], [0.577, 8.046, 9.976], [10.228, 8.9, 11.011], [8.938, 6.659, 6.278], [8.978, 0.225, 6.506], [1.462, 1.627, 10.714], [2.813, 1.052, 8.585], [8.401, 4.882, 12.302], [2.379, 2.282, 9.594], [2.929, 4.775, 13.05], [4.624, 9.46, 11.168], [7.009, 9.389, 12.686], [8.029, 9.513, 7.063], [4.982, 8.615, 15.681], [9.835, 1.075, 23.276], [4.587, 8.908, 22.175], [1.088, 7.469, 23.699], [6.336, 1.073, 23.276], [4.966, 2.499, 18.306], [9.835, 6.324, 23.275], [4.539, 9.089, 20.063], [2.837, 7.792, 21.882], [8.084, 8.911, 22.178], [2.836, 6.321, 23.272], [4.584, 3.83, 19.777], [1.082, 5.029, 23.641], [1.086, 3.658, 22.173], [9.656, 5.063, 19.581], [8.081, 5.031, 23.648], [1.031, 2.437, 18.205], [4.616, 6.407, 19.973], [8.087, 2.223, 23.702], [5.654, 0.497, 15.981], [6.336, 2.544, 21.887], [1.005, 4.0, 20.055], [8.087, 7.473, 23.702], [4.585, 7.47, 23.701], [8.084, 3.661, 22.176], [7.221, 4.121, 14.738], [6.0, 5.097, 16.164], [6.26, -0.157, 19.613], [8.094, 9.512, 20.012], [2.836, 2.541, 21.881], [4.584, 2.22, 23.7], [2.921, 0.05, 19.575], [8.081, -0.218, 23.651], [9.824, -0.178, 21.691], [5.849, 9.233, 17.943], [10.512, 6.424, 18.338], [1.088, 2.22, 23.7], [2.831, -0.183, 21.69], [4.327, 7.688, 18.474], [7.774, 6.154, 16.168], [2.621, 6.647, 18.231], [8.819, 5.52, 14.622], [0.854, 1.323, 16.418], [8.043, 6.375, 19.207], [9.959, 3.848, 17.909], [1.086, 8.908, 22.174], [9.834, 7.796, 21.887], [6.331, -0.179, 21.69], [1.082, -0.221, 23.643], [4.586, 3.659, 22.174], [2.832, 5.067, 21.689], [6.689, 1.446, 18.531], [5.155, 3.1, 16.146], [6.336, 6.322, 23.275], [6.33, 5.07, 21.689], [6.36, 5.347, 19.495], [7.78, 9.258, 16.201], [10.294, 6.76, 15.658], [4.586, -0.221, 23.646], [1.21, 1.707, 13.862], [6.337, 7.794, 21.887], [9.531, 1.233, 18.345], [9.823, 5.071, 21.69], [1.131, 3.822, 13.865], [9.976, -0.27, 19.576], [9.835, 2.546, 21.887], [2.836, 1.072, 23.273], [6.582, 2.164, 15.064], [4.585, 5.028, 23.645], [4.09, 8.608, 12.34], [8.062, 3.858, 20.033], [1.149, 9.061, 20.044], [0.226, 1.129, 12.091], [8.827, 7.411, 17.396], [8.186, 2.693, 18.043], [3.724, -0.002, 16.58], [2.398, 7.266, 14.246], [4.629, 1.115, 19.862], [1.207, 8.046, 18.32], [2.129, 4.903, 15.325], [8.904, 0.845, 12.916], [10.65, 9.861, 14.997], [0.16, 5.676, 13.097], [9.329, 0.119, 16.507], [5.212, 2.284, 11.39], [0.05, 3.395, 12.116], [1.191, 1.108, 19.694], [2.915, 9.276, 17.958], [3.783, 5.002, 11.061], [5.589, 6.348, 17.691], [10.185, 4.11, 15.176], [3.18, 1.458, 17.883], [2.871, 5.066, 19.523], [8.158, 1.747, 16.081], [0.76, 5.234, 16.842], [0.368, 7.922, 14.119], [10.009, 9.121, 17.86], [3.731, 8.737, 14.201], [6.553, 4.014, 17.931]]}, "run_times": ["melt and quench of 2 cells with the learned potential PET-MAD, 64 runs (171 atoms): 2,186 to 6,576 s each on 4 vCPUs (AMD EPYC, Intel Xeon).", "r²SCAN relaxation, 127 runs (171 atoms): 106 to 808 s each on 16 vCPUs (AMD EPYC, Intel Xeon).", "HSE06 single point, 4 runs (171 atoms): 643 to 748 s each on 16 vCPUs (AMD EPYC)."]}